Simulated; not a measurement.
{"formula": "C12H9BrO", "space_group": "Cc", "property": "electric field gradients and quadrupole couplings", "method": {"name": "r²SCAN+rVV10", "program": "dft", "known_error": "In our tests on 74 crystals, 83 quadrupole couplings of various elements lay typically 10% from the measured ones, and within 25% four times in five, though small ones can be far off."}, "notes": ["The gradients are for atoms at rest. Vzz is the tensor's principal value of largest size. A coupling is the size of eQVzz/h, for the isotope's tabulated quadrupole moment Q (Stone, IAEA, INDC(NDS)-0833, 2021). A site's number counts its element's sites in the structure's order.", "Our tests had no ²H. Where water or a CH₃, NH₃ or NH₄ group turns, a measured coupling is an average, and can be far smaller.", "The remaining notes are on the crystal's structure and ground state.", "In a crystal of molecules, the gap in r²SCAN+rVV10 was typically 35 to 45% narrower than by G₀W₀ in our tests."], "caution": "Some of these results are doubtful; see the notes after them.", "values": {"sites": {"C1": {"Vzz_1e21_V_per_m2": 2.3, "asymmetry": 0.24}, "C2": {"Vzz_1e21_V_per_m2": -3.77, "asymmetry": 0.54}, "C3": {"Vzz_1e21_V_per_m2": -3.64, "asymmetry": 0.4}, "C4": {"Vzz_1e21_V_per_m2": 2.11, "asymmetry": 0.15}, "C5": {"Vzz_1e21_V_per_m2": 2.36, "asymmetry": 0.15}, "C6": {"Vzz_1e21_V_per_m2": 2.77, "asymmetry": 0.21}, "C7": {"Vzz_1e21_V_per_m2": 2.67, "asymmetry": 0.16}, "C8": {"Vzz_1e21_V_per_m2": -3.23, "asymmetry": 0.87}, "C9": {"Vzz_1e21_V_per_m2": 2.7, "asymmetry": 0.12}, "C10": {"Vzz_1e21_V_per_m2": 3.15, "asymmetry": 0.09}, "C11": {"Vzz_1e21_V_per_m2": 3.2, "asymmetry": 0.11}, "C12": {"Vzz_1e21_V_per_m2": 2.4, "asymmetry": 0.25}, "H1": {"Vzz_1e21_V_per_m2": 2.88, "asymmetry": 0.07, "isotope": "2H", "quadrupole_coupling_size_MHz": 0.199, "highest_NQR_line_MHz": 0.153}, "H2": {"Vzz_1e21_V_per_m2": 2.88, "asymmetry": 0.07, "isotope": "2H", "quadrupole_coupling_size_MHz": 0.199, "highest_NQR_line_MHz": 0.153}, "H3": {"Vzz_1e21_V_per_m2": 2.85, "asymmetry": 0.06, "isotope": "2H", "quadrupole_coupling_size_MHz": 0.197, "highest_NQR_line_MHz": 0.151}, "H4": {"Vzz_1e21_V_per_m2": 2.85, "asymmetry": 0.06, "isotope": "2H", "quadrupole_coupling_size_MHz": 0.197, "highest_NQR_line_MHz": 0.151}, "H5": {"Vzz_1e21_V_per_m2": 2.89, "asymmetry": 0.07, "isotope": "2H", "quadrupole_coupling_size_MHz": 0.2, "highest_NQR_line_MHz": 0.153}, "H6": {"Vzz_1e21_V_per_m2": 2.91, "asymmetry": 0.06, "isotope": "2H", "quadrupole_coupling_size_MHz": 0.201, "highest_NQR_line_MHz": 0.154}, "H7": {"Vzz_1e21_V_per_m2": 2.88, "asymmetry": 0.05, "isotope": "2H", "quadrupole_coupling_size_MHz": 0.199, "highest_NQR_line_MHz": 0.152}, "H8": {"Vzz_1e21_V_per_m2": 2.84, "asymmetry": 0.06, "isotope": "2H", "quadrupole_coupling_size_MHz": 0.196, "highest_NQR_line_MHz": 0.15}, "H9": {"Vzz_1e21_V_per_m2": 2.87, "asymmetry": 0.06, "isotope": "2H", "quadrupole_coupling_size_MHz": 0.198, "highest_NQR_line_MHz": 0.152}, "O": {"Vzz_1e21_V_per_m2": 17.6, "asymmetry": 0.63, "isotope": "17O", "quadrupole_coupling_size_MHz": 10.9, "highest_NQR_line_MHz": 3.06}, "Br": {"Vzz_1e21_V_per_m2": 73.9, "asymmetry": 0.09, "Vzz_axis": "towards a neighbouring C", "isotope": "79Br", "quadrupole_coupling_size_MHz": 552, "highest_NQR_line_MHz": 276}}}, "structure": {"cell": {"a": 23.532, "b": 7.329, "c": 5.692, "beta": 98.56}, "sites": [["C", "4a", 0, 0.1581, 0], ["C", "4a", 0.0164, 0.2429, 0.2182], ["C", "4a", 0.119, 0.2394, 0.2291], ["C", "4a", 0.12, 0.3249, 0.0113], ["C", "4a", 0.1692, 0.1683, 0.3569], ["C", "4a", 0.172, 0.3406, 0.9237], ["C", "4a", 0.2211, 0.1853, 0.2704], ["C", "4a", 0.2218, 0.2718, 0.0538], ["C", "4a", 0.402, 0.25, 0.5136], ["C", "4a", 0.4193, 0.1648, 0.7308], ["C", "4a", 0.4425, 0.3372, 0.3982], ["C", "4a", 0.4766, 0.1679, 0.8344], ["H", "4a", 0.0315, 0.0874, 0.913], ["H", "4a", 0.0814, 0.3822, 0.9115], ["H", "4a", 0.1673, 0.1017, 0.5254], ["H", "4a", 0.1734, 0.4081, 0.7558], ["H", "4a", 0.26, 0.1304, 0.371], ["H", "4a", 0.3572, 0.249, 0.4335], ["H", "4a", 0.3884, 0.0943, 0.8211], ["H", "4a", 0.4294, 0.4043, 0.229], ["H", "4a", 0.4903, 0.1042, 1.0053], ["O", "4a", 0.0715, 0.2302, 0.3418], ["Br", "4a", 0.2922, 0.2967, 0.9303]], "relaxed_in": "r²SCAN+rVV10", "starting_structure": "a measured one from the Crystallography Open Database"}, "ground_state": {"method": "r²SCAN+rVV10", "program": "dft", "energy_above_hull_meV_per_atom": 220, "magnetic_order": "none"}, "notes_on_the_results": {"notes": ["Among the atoms of Br, Vzz lies along 2 different directions.", "By Löwdin's projections, Br's p orbital along the axis of Vzz holds 1.20 electrons, and the two across it 1.95 each on average. These counts move charge from anions to cations, so they compare only between sites with like neighbours, and to about 0.03 electron. In our tests such counts followed large changes of a gradient, but not always those of about 10%.", "Where the asymmetry is near 1, Vzz's sign and axis say little.", "The remaining notes are on the crystal's structure and ground state.", "Its volume ends 5% smaller than in the measured structure from which it began. The calculation leaves out thermal and zero-point expansion."]}, "run_times": {"this_property": ["r²SCAN+rVV10 single point with electric field gradients (46 atoms, 96 k-points): 26 s on 16 vCPUs (AMD EPYC).", "r²SCAN+rVV10 single point (46 atoms, 96 k-points): 32 s on 16 vCPUs (AMD EPYC).", "Together these used 15 vCPU-minutes."]}}